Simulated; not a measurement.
{"formula": "BaCaAl4O8", "space_group": "Imm2", "property": "orbital make-up of the electronic states", "method": {"name": "r²SCAN, with Löwdin's projections of the states", "program": "our DFT code", "known_error": "In our tests on 61 crystals, our DFT code and VASP agreed within 0.05 eV on a centre and 1 point on a share nine times in ten, but another choice of orbitals often changes a share by 10 to 60% of itself, and typically moves a centre by 0.1 eV, or by 0.3 for an early metal's d and 0.7 for a metal's p."}, "notes": ["Our DFT code projects the states on free atoms' orbitals, made orthogonal by Löwdin's method, and our own script averages over energy, so counts and shares are approximate.", "A shell's centre is the mean energy of the middle 80% of its filled states, over all its element's atoms, and its marks are the means around their 10% and 90% points. Its count includes its share of the bonds, so a formally empty shell has one too.", "What a shell has below the lowest energy that is counted, as in the 2s bands of N, O and F, is left out, so its count can be short.", "Energies are from the valence-band top, and states are counted down to −12 eV, or −17 for Ba 5p. A shell may have gaps between its marks, so its centre is a mean and needn't be a level. Weight in a distant band can pull a mark far out, and the centre too.", "The shares of the highest filled and the lowest empty state are means over any states that are degenerate with them. Those within 0.3 eV can differ, since a flatter band nearby can outweigh that state.", "The empty d shells of Ba and Ca are projected on for the shares, and not for the counts.", "The d shells of Ba and Ca are wide enough to take in part of the neighbours' states, so their weight in the filled states can be too high.", "These states are calculated without spin–orbit coupling, which would split Ba 5p.", "The remaining notes are on the crystal's structure and ground state.", "The gap in r²SCAN is typically 20 to 30% too narrow, by our tests."], "caution": "Some of these results are doubtful; see the notes after them.", "structure": {"cell": {"a": 8.147, "b": 9.03, "c": 5}, "sites": [["Ba", "2a", 0, 0, 0], ["Ca", "2b", 0, 0.5, 0.4321], ["Al", "8e", 0.2047, 0.333, 0.9572], ["O", "4c", 0.2046, 0, 0.5592], ["O", "4d", 0, 0.3304, 0.0639], ["O", "8e", 0.2077, 0.3253, 0.6048]], "relaxed_in": "r²SCAN", "starting_structure": "a calculated one, made by putting other elements into a structure from the Materials Project or the Crystallography Open Database and relaxing it with the learned potential PET-OMat"}, "values": {"filled_shells": {"Ba 5p": {"electrons_per_atom": 5.9, "centre_eV": -10.19, "lower_mark_eV": -10.3, "upper_mark_eV": -9.5}, "Al 3p": {"electrons_per_atom": 0.7, "centre_eV": -2.85, "lower_mark_eV": -4.5, "upper_mark_eV": -1.3}, "O 2p": {"electrons_per_atom": 5.3, "centre_eV": -1.75, "lower_mark_eV": -4.0, "upper_mark_eV": -0.3}}, "shares_within_0.3_eV_of_the_valence_band_top_percent": {"O 2p": 96, "Al 3p": 1, "Ca 3d": 1, "Ba 5d": 1, "the rest": 2}, "shares_within_0.3_eV_of_the_conduction_band_bottom_percent": {"O 2p": 4, "Ba 5d": 3, "Al 3p": 2, "Ca 3d": 1, "the rest": 91}, "shares_of_the_highest_filled_state_percent": {"O 2p": 96, "Ba 5d": 1, "Al 3p": 1, "Ca 3d": 1, "the rest": 1}, "shares_of_the_lowest_empty_state_percent": {"Ba 5d": 2, "O 2p": 1, "Ca 3d": 1, "the rest": 95}}, "ground_state": {"method": "r²SCAN", "program": "our DFT code", "energy_above_hull_meV_per_atom": 0, "magnetic_order": "none"}, "notes_on_the_results": {"notes": ["The highest energy at which Ba 5p holds most of the states is −10.00 eV, and the next band begins 4.95 eV above that.", "The rest of the states lies in shells that aren't named, such as most elements' outer s, or in no orbital, as between the atoms. At the conduction-band bottom it is so large that the named shells are a poor description. Most metals' empty p shells aren't projected on, so their neighbours' counts and shares take in part of that weight."]}, "run_times": {"this_property": ["Our DFT code, r²SCAN single point with density of states, 2 runs (14 atoms, 6×6×6 k-mesh, 13×13×13 k-mesh for the density of states): 29 to 37 s each on 16 vCPUs (AMD EPYC).", "Of these, the runs added for the analysis of the shells (methods run: r²SCAN) used 7.7 vCPU-minutes.", "Of these, the runs added for the analysis of the band edges (methods run: r²SCAN) used 9.9 vCPU-minutes.", "A calculation may also rest on runs that weren't added for it."]}}